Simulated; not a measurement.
{"formula": "Ag2PbGeS4", "space_group": "Ama2", "property": "Raman spectrum", "method": {"name": "harmonic modes at Γ, from force constants, Born charges and Raman tensors by perturbation theory in r²SCAN, with Placzek's formula for a powder's areas at 532 nm and 300 K, off resonance", "program": "The DFT code, with our own scripts for the modes, their symmetries and their areas", "known_error": "In our tests on 40 insulators, half of 110 measured Raman lines were met within 1.4%, and nine in ten within 7%; the line of largest area was the one that is measured strongest in 8 of 10 crystals (whose spectra we took from memory), and no efficiency was set against a measured one."}, "notes": ["Strongest means of largest area. Widths aren't calculated, and a narrow line may stand taller.", "Only a few kinds of bond are examined in naming a mode's motion, so it may also stretch others.", "The vibrations are calculated without spin–orbit coupling, which can shift them with such heavy atoms.", "Stability away from Γ wasn't calculated.", "The remaining notes are on the crystal's structure and ground state.", "r²SCAN puts Cu's and Ag's filled d levels too high, so such a compound's gap is typically 0.6 to 1.1 eV too narrow, and can close.", "With spin–orbit coupling a gap in r²SCAN is usually too narrow, so it needn't be nearer the real one than the gap without."], "caution": "Some of these results are doubtful; see the notes after them.", "values": {"lines_allowed_by_symmetry": 45, "strongest_line_cm-1": 352, "strongest_line_percent_of_area": 25, "strongest_line_efficiency_1e-9_per_cm_per_sr": 2200, "total_efficiency_1e-9_per_cm_per_sr": 8800, "lines": [{"frequency_cm-1": 7, "symmetry": "A2", "area_percent_of_strongest": null, "kinetic_energy_and_motion": "Ag 79%"}, {"frequency_cm-1": 29, "symmetry": "B1", "area_percent_of_strongest": null, "kinetic_energy_and_motion": "Ag 62%, Pb 36%"}, {"frequency_cm-1": 36, "symmetry": "B1", "area_percent_of_strongest": null, "kinetic_energy_and_motion": "Ag 44%, Pb 35%"}, {"frequency_cm-1": 40, "symmetry": "B1", "area_percent_of_strongest": null, "kinetic_energy_and_motion": "Pb 84%"}, {"frequency_cm-1": 41, "symmetry": "A2", "area_percent_of_strongest": null, "kinetic_energy_and_motion": "Ag 90%"}, {"frequency_cm-1": 42, "symmetry": "A1", "area_percent_of_strongest": null, "kinetic_energy_and_motion": "Ag 81%"}, {"frequency_cm-1": 44, "symmetry": "B2", "area_percent_of_strongest": null, "kinetic_energy_and_motion": "Ag 76%, Pb 22%"}, {"frequency_cm-1": 47, "symmetry": "A2", "area_percent_of_strongest": null, "kinetic_energy_and_motion": "Pb 74%, Ag 21%"}, {"frequency_cm-1": 47, "symmetry": "B2", "area_percent_of_strongest": null, "kinetic_energy_and_motion": "Pb 54%, Ag 34%"}, {"frequency_cm-1": 48, "symmetry": "A1", "area_percent_of_strongest": null, "kinetic_energy_and_motion": "Ag 69%, Pb 20%"}, {"frequency_cm-1": 59, "symmetry": "B1", "area_percent_of_strongest": 6, "kinetic_energy_and_motion": "Ag 90%"}, {"frequency_cm-1": 66, "symmetry": "B2", "area_percent_of_strongest": 6, "kinetic_energy_and_motion": "Ag 51%, Pb 39%"}, {"frequency_cm-1": 67, "symmetry": "A1", "area_percent_of_strongest": 73, "kinetic_energy_and_motion": "Pb 32%, Ag 31%, S 24%"}, {"frequency_cm-1": 70, "symmetry": "A2", "area_percent_of_strongest": 2, "kinetic_energy_and_motion": "Ag 74%, S 20%"}, {"frequency_cm-1": 77, "symmetry": "B2", "area_percent_of_strongest": 5, "kinetic_energy_and_motion": "Ag 37%, Pb 33%, S 20%"}, {"frequency_cm-1": 92, "symmetry": "A1", "area_percent_of_strongest": 55, "kinetic_energy_and_motion": "Ge 32%, Ag 31%, S 28%"}, {"frequency_cm-1": 99, "symmetry": "B2", "area_percent_of_strongest": 6, "kinetic_energy_and_motion": "Ge 36%, S 35%, Ag 20%; shifts GeS₄ groups"}, {"frequency_cm-1": 102, "symmetry": "B2", "area_percent_of_strongest": 4, "kinetic_energy_and_motion": "S 43%, Ge 29%, Ag 22%"}, {"frequency_cm-1": 104, "symmetry": "A1", "area_percent_of_strongest": 16, "kinetic_energy_and_motion": "S 36%, Ge 33%, Ag 30%"}, {"frequency_cm-1": 111, "symmetry": "B1", "area_percent_of_strongest": 3, "kinetic_energy_and_motion": "S 45%, Ag 37%, Ge 16%"}, {"frequency_cm-1": 119, "symmetry": "A2", "area_percent_of_strongest": "<1", "kinetic_energy_and_motion": "S 52%, Ge 43%; shifts GeS₄ groups"}, {"frequency_cm-1": 151, "symmetry": "B1", "area_percent_of_strongest": "<1", "kinetic_energy_and_motion": "S 84%; turns GeS₄ groups"}, {"frequency_cm-1": 163, "symmetry": "B2", "area_percent_of_strongest": 3, "kinetic_energy_and_motion": "S 86%; turns GeS₄ groups"}, {"frequency_cm-1": 169, "symmetry": "A2", "area_percent_of_strongest": "<1", "kinetic_energy_and_motion": "S 78%, Ge 16%; turns GeS₄ groups"}, {"frequency_cm-1": 175, "symmetry": "A1", "area_percent_of_strongest": 25, "kinetic_energy_and_motion": "S 86%; turns GeS₄ groups"}, {"frequency_cm-1": 192, "symmetry": "B1", "area_percent_of_strongest": 1, "kinetic_energy_and_motion": "S 93%; turns GeS₄ groups"}, {"frequency_cm-1": 198, "symmetry": "B2", "area_percent_of_strongest": 7, "kinetic_energy_and_motion": "S 72%, Ge 26%; bends GeS₄ groups"}, {"frequency_cm-1": 201, "symmetry": "A1", "area_percent_of_strongest": 6, "kinetic_energy_and_motion": "S 90%; bends GeS₄ groups"}, {"frequency_cm-1": 211, "symmetry": "B1", "area_percent_of_strongest": 10, "kinetic_energy_and_motion": "S 80%, Ge 19%; bends GeS₄ groups"}, {"frequency_cm-1": 217, "symmetry": "A2", "area_percent_of_strongest": 6, "kinetic_energy_and_motion": "S 76%, Ag 23%; stretches Ag–S"}, {"frequency_cm-1": 223, "symmetry": "A2", "area_percent_of_strongest": 1, "kinetic_energy_and_motion": "S 94%; bends GeS₄ groups"}, {"frequency_cm-1": 232, "symmetry": "A1", "area_percent_of_strongest": 11, "kinetic_energy_and_motion": "S 89%; bends GeS₄ groups"}, {"frequency_cm-1": 240, "symmetry": "B2", "area_percent_of_strongest": "<1", "kinetic_energy_and_motion": "S 87%; bends GeS₄ groups"}, {"frequency_cm-1": 246, "symmetry": "A2", "area_percent_of_strongest": 2, "kinetic_energy_and_motion": "S 95%; bends GeS₄ groups"}, {"frequency_cm-1": 253, "symmetry": "B1", "area_percent_of_strongest": 6, "kinetic_energy_and_motion": "S 81%; stretches Ag–S"}, {"frequency_cm-1": 259, "symmetry": "A1", "area_percent_of_strongest": 11, "kinetic_energy_and_motion": "S 70%, Ag 18%; stretches Ag–S"}, {"frequency_cm-1": 266, "symmetry": "B2", "area_percent_of_strongest": 7, "kinetic_energy_and_motion": "S 85%, Ag 15%; bends GeS₄ groups"}, {"frequency_cm-1": 352, "symmetry": "A1", "area_percent_of_strongest": 100, "kinetic_energy_and_motion": "S 98%; stretches Ge–S symmetrically"}, {"frequency_cm-1": 354, "symmetry": "B2", "area_percent_of_strongest": 5, "kinetic_energy_and_motion": "S 99%; stretches Ge–S symmetrically"}, {"frequency_cm-1": 370, "symmetry": "A1", "area_percent_of_strongest": 5, "kinetic_energy_and_motion": "S 70%, Ge 30%; stretches Ge–S antisymmetrically"}, {"frequency_cm-1": 372, "symmetry": "B2", "area_percent_of_strongest": 2, "kinetic_energy_and_motion": "S 70%, Ge 30%; stretches Ge–S antisymmetrically"}, {"frequency_cm-1": 375, "symmetry": "B1", "area_percent_of_strongest": 2, "kinetic_energy_and_motion": "S 72%, Ge 28%; stretches Ge–S antisymmetrically"}, {"frequency_cm-1": 384, "symmetry": "B2", "area_percent_of_strongest": 5, "kinetic_energy_and_motion": "S 69%, Ge 31%; stretches Ge–S antisymmetrically"}, {"frequency_cm-1": 385, "symmetry": "A1", "area_percent_of_strongest": 6, "kinetic_energy_and_motion": "S 71%, Ge 29%; stretches Ge–S antisymmetrically"}, {"frequency_cm-1": 385, "symmetry": "A2", "area_percent_of_strongest": 3, "kinetic_energy_and_motion": "S 68%, Ge 32%; stretches Ge–S antisymmetrically"}], "optical_modes_by_where_symmetry_allows_them": {"Raman": "10A2", "Raman and infrared": "12A1 + 10B1 + 13B2"}, "mean_electronic_permittivity": 7.71}, "structure": {"cell": {"a": 10.184, "b": 10.399, "c": 6.887}, "sites": [["Ag", "8c", 0.099, 0.117, 0], ["Pb", "4a", 0, 0, 0.484], ["Ge", "4b", 0.25, 0.2986, 0.4461], ["S", "4b", 0.25, 0.1172, 0.6148], ["S", "4b", 0.25, 0.4599, 0.6574], ["S", "8c", 0.0692, 0.3025, 0.2628]], "relaxed_in": "r²SCAN", "starting_structure": "a calculated one from the Materials Project"}, "ground_state": {"method": "r²SCAN", "program": "dft", "energy_above_hull_meV_per_atom": 0, "magnetic_order": "none"}, "notes_on_the_results": {"notes": ["Its lines under 50 cm⁻¹ aren't counted among the strongest, in the shares or in the efficiencies. They lie close to the laser's own line, and their areas go nearly as the inverse square of an unsure frequency. As calculated, and in percent of the strongest line above 50 cm⁻¹, those areas are 1 at 7, 3 at 29, 51 at 36, 52 at 40, 8 at 41, 57 at 42, 11 at 44, 1 at 47, 7 at 47 and 26 at 48 cm⁻¹.", "The line at 67 cm⁻¹ is 73% as strong as the strongest, so the calculation's error could make them change places.", "In the vibration at 352 cm⁻¹, with the largest move of an atom taken as 0.1 Å, the first-order changes of length include +0.05 to +0.11 Å for Ge–S (2.22 to 2.23 Å long) and −0.03 to −0.02 Å for Ag–S (2.49 to 2.66 Å long).", "For the three strongest lines above 50 cm⁻¹, the sites with at least 15% of the kinetic energy are: S3 (69%) and S2 (17%) in the A1 line at 352 cm⁻¹; Pb (32%) and Ag (31%) in the A1 line at 67 cm⁻¹; Ge (32%) and Ag (31%) in the A1 line at 92 cm⁻¹. An element's sites are numbered in the structure's order.", "With a least direct gap of only 1.81 eV in r²SCAN, the Raman strengths are rough, and in our test a gap of 1.2 eV gave ZnO the wrong strongest line. They grow fast as a gap narrows, so any error in the gap shows in them, and a laser of 2.33 eV that is near the real gap, or above it, gives other strengths, by resonance.", "The lowest frequency is too near zero to tell whether the crystal would distort, since for such a vibration a real one under 20 cm⁻¹ can't be told from an imaginary one.", "Polar modes are given at their transverse frequencies, with only the Raman area that is scattered within about 15 cm⁻¹ of those. Their longitudinal and oblique waves scatter at other frequencies, up to 401 cm⁻¹, and are left out of the lines, the total and the shares."]}, "run_times": {"this_property": ["r²SCAN DFPT Γ-point phonons, permittivity and Born charges with their ground state (16 atoms, 48 k-points, further k-points of its own for the field's response): 12 min on 4 vCPUs (Intel Xeon Platinum 8488C).", "r²SCAN DFPT Γ-point phonons with their ground state (16 atoms, 180 k-points): 8 s on one H100 GPU.", "r²SCAN DFPT Raman tensors and χ⁽²⁾ with their ground state (16 atoms, 48 k-points, 196-point k-mesh for the density and further k-points of its own for the field's response): 10 min on 16 vCPUs (Intel Xeon).", "Together these used 3.6 vCPU-hours and 8 s of an H100."]}}